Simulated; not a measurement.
{"formula": "Sc3TlC", "space_group": "Pm-3m", "property": "phonon-limited electrical resistivity", "method": {"name": "An attempt at harmonic phonons and their coupling to the electrons by linear response in PBEsol, with spin–orbit coupling, and then at the Boltzmann equation, whose result our own script scales to the converged plasma energy", "program": "dft"}, "notes": ["The second relaxation has no spin–orbit coupling.", "It's in PBEsol since we don't run r²SCAN's linear response with spin–orbit coupling."], "caution": "Some of these results are doubtful; see the notes after them.", "structure": {"cell": {"a": 4.536}, "sites": [["Sc", "3c", 0, 0.5, 0.5], ["Tl", "1a", 0, 0, 0], ["C", "1b", 0.5, 0.5, 0.5]], "relaxed_in": "r²SCAN", "starting_structure": "a calculated one from the Materials Project"}, "values": {"resistivity_300K_microohm_cm": null}, "ground_state": {"method": "r²SCAN", "program": "dft", "energy_above_hull_meV_per_atom": 0, "magnetic_order": "none"}, "notes_on_the_results": {"notes": ["No value is given. It is a semimetal or a poor metal, with a plasma energy of 0.3 eV in PBEsol, whose few carriers depend too much on the functional and the mesh.", "The run's numbers follow all the same. They may be far off.", "The DFT code relaxed the crystal again in PBEsol, where its volume is 2.4% smaller. Linear response gave its harmonic phonons and their coupling to the electrons, with spin–orbit coupling, on a mesh that stands for a supercell 13 Å wide. The electrons' smearing of 0.4 eV, with which the phonons were calculated, can hide a weak charge-density wave. For the sums over the Fermi surface, the phonons and their coupling were interpolated onto a much denser mesh.", "By the Boltzmann equation, phonons give a perfect crystal 64.2 μΩ cm at 300 K.", "Carriers, in PBEsol: a plasma energy of 0.28 eV, 0.05 states per eV per atom at the Fermi level, and a root mean square speed of 0.10 × 10⁶ m/s.", "Scattering: λ = 0.01, and λ_tr = 0.01 with each collision counted by how much it turns the current. Half of λ_tr comes from phonons under 16.1 meV. The lifetime, by Drude's formula, is 960 fs.", "In μΩ cm, the resistivity is 1207 λ_tr over the square of the plasma energy in eV, times 0.89 for how fully 300 K excites the phonons, and times 0.52 for the rest: the current favours the states that scatter least, and the bands change within kT of the Fermi level. With only the temperature and the phonons' excitation changed, as in Ziman's formula, it rises by 0.403% per K at 300 K, and falls to 9.08 μΩ cm at 77 K, where that formula errs high. Half of the resistivity at 77 K comes from phonons under 14.7 meV.", "The mean free path, weighted by the current, is 51.5 nm. A square wire 8 nm wide along an edge of the cubic cell would have 452 μΩ cm, if its walls scatter every electron diffusely. Wires in other directions may differ: in our two tests on cubic metals, they gave up to 7% more in NiAl, and about twice as much in ReO₃.", "By Drude's formula, the resistivity is scaled from the plasma energy on the Fermi surface's mesh to the converged one. The mean free path isn't scaled, and its change with the mesh isn't given. With an eighth of the points on the mesh for the Fermi surface, the resistivity comes out 9% higher, and the wire's differs by 2%. That is usually mostly the coarser mesh's own error, and no error bar. The density of states on the mesh for the Fermi surface is 13% above the converged one, so λ is probably about as much too high. The figure that is given for the states at the Fermi level is the converged one, and not the mesh's. The phonons' own mesh wasn't refined. The phonons were calculated directly at none of the wavevectors that would double the primitive cell, so an instability there could be missed.", "The remaining notes are on the crystal's structure and ground state.", "The ground state's bands, in r²SCAN, touch or overlap only slightly, and that functional can close a real gap."], "on_the_method": {"known_error": "In our tests on 16 heavy metals it gave 0.6 to 1.3 times the measured resistivities, and typically 0.85 times. Those runs had passed the checks that this one failed."}}, "run_times": {"this_property": ["PBEsol single point, 2 runs (5 atoms): 3 s (11×11×11 k-mesh) and 6 s (5×5×5 k-mesh) on 4 vCPUs.", "PBEsol relaxation (5 atoms, 500 k-points, 4 steps): 4 s on 4 vCPUs (AMD EPYC).", "PBEsol+SOC DFPT electron–phonon coupling with its ground state, Boltzmann resistivity and Eliashberg equations (5 atoms, 9×9×9 k-mesh, 3×3×3 q-mesh, 22×22×22 fine k- and q-mesh): 8.5 min on 60 vCPUs (AMD EPYC).", "Together these used 8.5 vCPU-hours."]}}